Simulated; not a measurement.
{"formula": "VFe4Ga", "space_group": "Cmmm", "property": "relaxed structure and formation energy", "method": {"name": "r²SCAN", "program": "dft", "known_error": "On magnetic metals in our tests, it missed measured formation enthalpies by 0.08 eV per atom and volumes by 2% on average. Its competing phases and elements may have used any of our builds. Put on one zero, their energies agreed within 0.13 meV per atom in nine of ten, but about one magnetic run in fifty ended in another state."}, "notes": ["A learned potential took the relaxation's first steps, and DFT finished it. No distortion of lower symmetry was looked for, except any that an order of spins or orbitals brings, so the crystal may be unstable against one.", "The hull is built from a list of measured and predicted phases of these elements, in the same method. Most of those were relaxed by a learned potential and then loosely by DFT, which in a few left the potential's cell as it was.", "In our tests the cohesive energies of 22 transition metals missed by 0.4 eV per atom on average, and a compound carries its elements' errors in proportion.", "The states at the Fermi level are averaged over about 0.1 eV.", "A label such as Fe1 counts that element's sites, in the structure's order.", "The formation energy is relative to bcc V, ferromagnetic bcc Fe and α-Ga.", "Our list of phases has no other structure of this formula, so none was compared.", "r²SCAN puts the magnetic metals Cr, Fe and Co too low in energy beside many of their compounds, so one that has been made can seem unstable, most of all where that element is among its competing phases. In our tests, the formation energies of CoSb, Co₂P, Zr₂Co, HfCo₂, FeGe, FeSi and Cr₃Si lay about 0.1 to 0.2 eV per atom above measured ones, but those of Pt's alloys with Cr or Fe (CrPt₃, FePt, FePt₃ and Fe₃Pt) lay about as far below.", "r²SCAN can give a metal moments that are too large, or that the real one lacks, and can choose the wrong order."], "values": {"formation_energy_eV_per_atom": -0.118, "energy_above_hull_meV_per_atom": 22, "cohesive_energy_eV_per_atom": 4.48, "band_gap_eV": 0.0, "states_at_fermi_level_per_eV_per_atom": 0.63, "unenhanced_sommerfeld_coefficient_mJ_per_K2_per_mol_of_atoms": 1.48, "density_g_per_cm3": 7.73, "volume_Å3_per_atom": 12.32, "magnetic_order": "ferrimagnetic", "kind_of_order_is_decided_in_this_method": true, "net_moment_μB_per_formula_unit": 8.25, "dimensions_of_bonding": 3, "is_polar": false, "nearest_neighbours_Å": {"Fe–Fe": 2.44, "V–Fe": 2.53, "Fe–Ga": 2.55}, "neighbours": {"V": "10 Fe (4 at 2.53, 4 at 2.57 and 2 at 2.82 Å) and 4 Ga at 2.94 Å", "Fe1": "9 Fe (4 at 2.48, 1 at 2.91 and 4 at 2.94 Å), 3 V (2 at 2.53 and 1 at 2.82 Å) and 2 Ga at 2.55 Å", "Fe2": "9 Fe (4 at 2.44 to 2.48 and 5 at 2.94 to 2.97 Å), 3 Ga (2 at 2.55 and 1 at 2.78 Å) and 2 V at 2.57 Å", "Ga": "10 Fe (8 at 2.55 and 2 at 2.78 Å) and 4 V at 2.94 Å"}, "lowest_mixture_of_other_formulas": [{"formula": "Fe3Ga", "space_group": "Pm-3m", "share_of_atoms": 0.444, "formation_energy_eV_per_atom": -0.126, "structure_is_from": "the Materials Project"}, {"formula": "VFe3", "space_group": "Immm", "share_of_atoms": 0.444, "formation_energy_eV_per_atom": -0.115, "structure_is_from": "our own calculations"}, {"formula": "VGa", "space_group": "P4/mmm", "share_of_atoms": 0.111, "formation_energy_eV_per_atom": -0.301, "structure_is_by_analogy": true}], "energy_above_that_mixture_meV_per_atom": 22}, "structure": {"cell": {"a": 4.138, "b": 8.538, "c": 4.184}, "sites": [["V", "2a", 0, 0, 0], ["Fe", "4i", 0, 0.3297, 0], ["Fe", "4j", 0, 0.174, 0.5], ["Ga", "2c", 0.5, 0, 0.5]], "relaxed_in": "r²SCAN", "before_relaxation": {"source": "a calculated one from the Alexandria database", "space_group": "Cmmm", "cell": {"a": 4.066, "b": 8.652, "c": 4.095}, "sites": [["V", "2a", 0, 0, 0], ["Fe", "4i", 0, 0.3297, 0], ["Fe", "4j", 0, 0.173, 0.5], ["Ga", "2c", 0.5, 0, 0.5]]}}, "run_times": {"relaxation_and_ground_state": ["The learned potential PET-OMat, first guess at the structure, which DFT may not use (6 atoms): 9 s on 4 vCPUs (Intel Xeon).", "r²SCAN single point (6 atoms, 144 k-points, spin-polarised): 40 s on 4 vCPUs (Intel Xeon).", "r²SCAN relaxation, 3 runs (spin-polarised): from 12 s (6 atoms, 640 k-points, 6 steps) to 18 s (12 atoms, 294 k-points, 15 steps) on 16 vCPUs, summing to 44 s.", "r²SCAN single point, 23 runs: from 9 s (6 atoms, 400 k-points, light settings) to 37 s (12 atoms, 288 k-points, spin-polarised, light settings) on 4 vCPUs (Intel Xeon), summing to 8.0 min.", "r²SCAN single point, 13 runs (12 atoms, spin-polarised): from 3 s to 15 s (both of those: 240 k-points, light settings) on 16 vCPUs, summing to 2.0 min.", "r²SCAN single point with band energies (6 atoms, 1,152 k-points, bands at 453 k-points, spin-polarised): 8 s on 16 vCPUs (AMD EPYC).", "Together these used 82 vCPU-minutes."]}}